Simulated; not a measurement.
{"formula": "Ti5VGa6", "space_group": "Immm", "property": "altermagnetism and spin splitting", "method": {"name": "r²SCAN", "program": "dft", "known_error": "Its classing of a given order agreed with a second analysis for all 137 antiferromagnets in our tests, so it is as sure as the calculated order and structure."}, "notes": ["The remaining notes are on the crystal's structure and ground state.", "r²SCAN can give a metal moments that are too large, or that the real one lacks, and can choose the wrong order."], "structure": {"cell": {"a": 3.93, "b": 7.917, "c": 11.738}, "sites": [["Ti", "2a", 0, 0, 0], ["Ti", "4i", 0, 0, 0.3372], ["Ti", "4j", 0.5, 0, 0.1668], ["V", "2d", 0.5, 0, 0.5], ["Ga", "4h", 0, 0.2484, 0.5], ["Ga", "8l", 0, 0.2506, 0.1657]], "relaxed_in": "r²SCAN", "starting_structure": "a calculated one from the Alexandria database"}, "values": {"is_altermagnet": false, "largest_spin_moment_within_a_sphere_μB": 1.05}, "ground_state": {"method": "r²SCAN", "program": "dft", "energy_above_hull_meV_per_atom": 7, "magnetic_order": "antiferromagnetic"}, "notes_on_the_results": {"notes": ["In the calculated order, spins are parallel out to 3.93 Å, and opposed in all of the Ti1–V pairs at 3.96 Å and in all at 5.58 Å. That leaves out the Ti atoms with smaller moments. An element's sites are numbered as they come in the structure. The real crystal's pattern can be another.", "It isn't an altermagnet, since a translation takes one spin's atoms to the other's, which makes the two spins' bands the same at every k-point. None of the orders that were searched is one."]}}